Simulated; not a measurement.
{"formula": "Sr2PdAg3Zn4", "space_group": "P-4m2", "property": "Bader charges", "method": {"name": "r²SCAN, with Bader's analysis of the density", "program": "our DFT code", "known_error": "In our tests on over 100 crystals, our DFT code's and VASP's mean charges of an element differed by 0.01 e in the median, and by about 0.3 e at most, in perchlorates, where our DFT code's match a calculation with all the electrons."}, "notes": ["Sites are numbered by element in the order of the structure's list, and are given only where an element's atoms differ by 0.05 e or more.", "A Bader charge is not an oxidation state: in a salt it's usually smaller, and in an alloy it also counts how the atoms share the space.", "Our own script averages the atoms' charges, and gives any maximum of the density on a bond between two like atoms of a non-metal or metalloid to those atoms.", "Electrons between the atoms, as in an electride, count as an atom's unless the density has a maximum there."], "structure": {"cell": {"a": 4.539, "c": 10.277}, "sites": [["Sr", "2g", 0, 0.5, 0.2429], ["Pd", "1a", 0, 0, 0], ["Ag", "1b", 0.5, 0.5, 0], ["Ag", "2g", 0, 0.5, 0.6289], ["Zn", "1c", 0.5, 0.5, 0.5], ["Zn", "1d", 0, 0, 0.5], ["Zn", "2g", 0, 0.5, 0.8815]], "relaxed_in": "r²SCAN", "starting_structure": "a calculated one from the Alexandria database"}, "values": {"mean_charges_e": {"Sr": 1.42, "Pd": -0.82, "Ag": -0.68, "Zn": 0.0}, "charges_of_unlike_sites_e": {"Ag1": -0.49, "Ag2": -0.77}, "mean_basin_volumes_Å3": {"Sr": 19.7, "Pd": 24.1, "Ag": 25.1, "Zn": 18.3}}, "ground_state": {"method": "r²SCAN", "program": "our DFT code", "energy_above_hull_meV_per_atom": 57, "magnetic_order": "none"}, "run_times": {"this_property": ["Our DFT code, r²SCAN single point with Bader charges (10 atoms, 432 k-points): 26 s on 4 vCPUs (AMD EPYC)."]}}